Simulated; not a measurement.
{"formula": "TaFeZn", "space_group": "R-3m", "property": "Bader charges", "method": {"name": "r²SCAN, with Bader's analysis of the density", "program": "our DFT code", "known_error": "In our tests on over 100 crystals, our DFT code's and VASP's mean charges of an element differed by 0.01 e in the median, and by about 0.3 e at most, in perchlorates, where our DFT code's match a calculation with all the electrons."}, "notes": ["Sites are numbered by element in the order of the structure's list, and are given only where an element's atoms differ by 0.05 e or more.", "A Bader charge is not an oxidation state: in a salt it's usually smaller, and in an alloy it also counts how the atoms share the space.", "Our own script averages the atoms' charges, and gives any maximum of the density on a bond between two like atoms of a non-metal or metalloid to those atoms.", "Electrons between the atoms, as in an electride, count as an atom's unless the density has a maximum there.", "The values leave out spin–orbit coupling.", "The remaining notes are on the crystal's structure and ground state.", "r²SCAN puts the magnetic metals Cr, Fe and Co too low in energy beside many of their compounds, so one that has been made can seem unstable, most of all where that element is among its competing phases.", "r²SCAN can give a metal moments that are too large, or that the real one lacks, and can choose the wrong order."], "values": {"mean_charges_e": {"Ta": 0.74, "Fe": -0.38, "Zn": -0.36}, "charges_of_unlike_sites_e": {"Ta1": 0.73, "Ta2": 0.79, "Ta3": 0.7}, "mean_basin_volumes_Å3": {"Ta": 16.0, "Fe": 12.7, "Zn": 13.0}}, "structure": {"cell": {"a": 4.873, "c": 36.471}, "sites": [["Ta", "6c", 0, 0, 0.2382], ["Ta", "6c", 0, 0, 0.32], ["Ta", "6c", 0, 0, 0.4552], ["Fe", "18h", 0.1624, 0.8376, 0.6117], ["Zn", "3a", 0, 0, 0], ["Zn", "6c", 0, 0, 0.11], ["Zn", "9d", 0.5, 0, 0.5]], "relaxed_in": "r²SCAN", "starting_structure": "a calculated one from the Alexandria database"}, "ground_state": {"method": "r²SCAN", "program": "our DFT code", "energy_above_hull_meV_per_atom": 17, "magnetic_order": "antiferromagnetic"}, "run_times": {"this_property": ["Our DFT code, r²SCAN single point with Bader charges (36 atoms, 200 k-points, spin-polarised): 63 s on 16 vCPUs (AMD EPYC)."]}}